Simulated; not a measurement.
{"formula": "CuIn2AsTe2", "space_group": "I-4m2", "property": "Seebeck coefficient against doping and temperature", "of": {"carriers": "electrons"}, "method": {"name": "Boltzmann equation at a constant relaxation time, on HSE06's bands with spin–orbit coupling, as our own script fitted them to its levels and r²SCAN's", "program": "The DFT code and BoltzTraP2 26.3.1", "known_error": "In our tests on five undoped semimetals at 300 K, it had the wrong sign in two, and missed the measured coefficients by 8 to 79 μV/K, while it gave another, Fe₂VAl, a false gap of about 1 eV. In later tests with the DFT code on ScAs and WSi₂, whose bands overlap by over 1 eV, it had the right signs, and missed their small coefficients by up to 7 μV/K. In our tests on 16 doped crystals with gaps under 1 eV in r²SCAN, it missed 66 measured coefficients by 20 μV/K in the median, and nine in ten by under 70. Our checks add no k-points between the lines that a note describes, so a value can occasionally be off by several times what they show, above all where many bands cross near an edge, as in a supercell."}, "notes": ["Each mass is that of one parabolic band with as many electrons and the same conductivity or Seebeck coefficient. Those are of the electrons alone, and count the undoped crystal's own among them.", "The values without an axis are for grains of all orientations side by side.", "While one sign of carrier conducts, the coefficient depends on how the relaxation time changes with energy, and not on its length. The second set of values has scattering in proportion to the density of states, which in doped crystals missed measurements by more, nearly always falling short, and sometimes had the wrong sign.", "Doping only moves the Fermi level in the static crystal's bands, which is crude at 10²¹ per cm³. Phonon drag and polarons are left out, and whether the crystal can be so doped or so heated isn't calculated.", "The remaining notes are on the crystal's structure and ground state.", "r²SCAN+rVV10 puts Cu's and Ag's filled d levels too high, so such a compound's gap is typically 0.6 to 1.1 eV too narrow, and can close.", "With spin–orbit coupling a gap in r²SCAN+rVV10 is usually too narrow, so it needn't be nearer the real one than the gap without."], "caution": "Some of these results are doubtful; see the notes after them.", "structure": {"cell": {"a": 4.356, "c": 18.507}, "sites": [["Cu", "2a", 0, 0, 0], ["In", "4e", 0, 0, 0.3309], ["As", "2c", 0, 0.5, 0.25], ["Te", "4f", 0, 0.5, 0.5735]], "relaxed_in": "r²SCAN+rVV10", "starting_structure": "a calculated one, made by putting other elements into a structure from the Materials Project or the Crystallography Open Database and relaxing it with the learned potential PET-OMat"}, "values": {"net_doping_per_cm3": [1e+18, 1e+19, 1e+20, 1e+21], "seebeck_coefficient_microvolt_per_K": {"300 K": [-137, -46, null, null], "600 K": [-225, -93, null, null], "900 K": [-237, -150, null, null]}, "seebeck_coefficient_with_scattering_by_density_of_states_microvolt_per_K": {"300 K": [null, -7, null, null], "600 K": [-154, -25, null, null], "900 K": [-186, -52, null, null]}, "seebeck_coefficient_by_axis_microvolt_per_K": {"a": {"300 K": [-137, -46, null, null], "600 K": [-224, -93, null, null], "900 K": [-237, -151, null, null]}, "c": {"300 K": [-137, -46, null, null], "600 K": [-225, -93, null, null], "900 K": [-236, -146, null, null]}}, "conductivity_over_relaxation_time_1e18_per_ohm_m_s": {"300 K": [0.44, 2.8, null, null], "600 K": [0.37, 2.7, null, null], "900 K": [0.41, 2.4, null, null]}, "conductivity_over_relaxation_time_by_axis_1e18_per_ohm_m_s": {"a": {"300 K": [0.43, 2.8, null, null], "600 K": [0.37, 2.6, null, null], "900 K": [0.41, 2.4, null, null]}, "c": {"300 K": [0.44, 2.9, null, null], "600 K": [0.37, 2.7, null, null], "900 K": [0.42, 2.4, null, null]}}, "undoped_seebeck_coefficient_microvolt_per_K": {"300 K": -566, "600 K": -284, "900 K": -191}, "undoped_seebeck_coefficient_with_scattering_by_density_of_states_microvolt_per_K": {"300 K": -744, "600 K": -363, "900 K": -236}, "undoped_seebeck_coefficient_by_axis_microvolt_per_K": {"a": {"300 K": -566, "600 K": -284, "900 K": -190}, "c": {"300 K": null, "600 K": -282, "900 K": -193}}, "undoped_conductivity_over_relaxation_time_1e18_per_ohm_m_s": {"300 K": null, "600 K": 0.033, "900 K": 0.24}, "undoped_conductivity_over_relaxation_time_by_axis_1e18_per_ohm_m_s": {"a": {"300 K": 0.00016, "600 K": 0.033, "900 K": 0.24}, "c": {"300 K": null, "600 K": 0.033, "900 K": 0.24}}, "undoped_carriers_of_each_sign_per_cm3": {"300 K": 280000000000000.0, "600 K": 7.4e+16, "900 K": 6.8e+17}, "fermi_level_above_the_conduction_band_bottom_eV": {"300 K": [0.06, 0.23, null, null], "600 K": [0.01, 0.21, null, null], "900 K": [-0.03, 0.18, null, null]}, "conductivity_mass_in_electron_masses": {"300 K": [0.065, 0.1, null, null], "600 K": [0.077, 0.11, null, null], "900 K": [0.094, 0.12, null, null]}, "seebeck_mass_in_electron_masses": {"300 K": [0.054, 0.071, null, null], "600 K": [0.06, 0.077, null, null], "900 K": [0.073, 0.095, null, null]}, "highest_power_factor_over_relaxation_time_1e10_W_per_m_K2_s": {"300 K": null, "600 K": 7.0, "900 K": 21}, "doping_at_that_power_factor_per_cm3": {"300 K": null, "600 K": 7e+19, "900 K": 1e+20}, "seebeck_coefficient_at_that_power_factor_microvolt_per_K": {"300 K": null, "600 K": -82, "900 K": -128}, "with_a_coefficient_of_at_least_100_microvolt_per_K": {"highest_power_factor_over_relaxation_time_1e10_W_per_m_K2_s": {"300 K": 0.81, "600 K": 2.3}, "doping_at_that_power_factor_per_cm3": {"300 K": 1e+18, "600 K": 5e+18}, "seebeck_coefficient_at_that_power_factor_microvolt_per_K": {"300 K": -134, "600 K": -119}}, "gap_of_these_bands_eV": 0.44}, "ground_state": {"method": "r²SCAN+rVV10", "program": "dft", "energy_above_hull_meV_per_atom": 2, "magnetic_order": "none"}, "notes_on_the_results": {"notes": ["The bands are r²SCAN's, corrected by a fit to HSE06's own levels at 44 k-points. Near the edges the fit misses a point that is left out of it by about 8 meV, on average.", "The bands have a gap of 0.44 eV, against a gap of 0.02 eV in r²SCAN with spin–orbit coupling. HSE06 was made self-consistent on a thin k-mesh, which can widen a narrow gap by about 0.05 eV.", "Within 0.3 eV of their bottom, the conduction bands have minima at Γ (one valley).", "The sums count the calculated bands' states within 1.2 eV of the band edges, with BoltzTraP2's limit on the Fermi function's argument (fd._FD_XMAX) set to 60. For the second set, our script finds the mean squared velocity at each energy in bins of 0.005 meV, on up to eight randomly shifted k-meshes.", "BoltzTraP2 interpolated the bands from 346 k-points that symmetry leaves distinct, and misses further points near the edges by about 4 meV. The crystal's lattice planes lie up to 9.3 Å apart, so each k-point near a band edge was put on a line of 12 across the zone, at right angles to those planes. As a check, the sums were repeated with lines of half as many, and with a Fourier series that is smoother from one line to the next, each time with other random shifts. That changes the given tables of Seebeck coefficients and conductivities by 5% or less, with a coefficient's size taken as at least 86 μV/K and at most 500. Any that it changes by over 5%, or doesn't give, is null, as is an axis's coefficient wherever its conductivity is. So is any mass or power factor that rests on one, or itself changes by over 10%, or whose best doping isn't settled.", "The undoped crystal's own electrons and holes change the coefficient by 10 μV/K or more up to 10¹⁸ per cm³ at 900 K, and the second set's often at heavier doping and lower temperature too. Those values hang on the gap, and on giving electrons and holes the same relaxation time.", "The undoped values hang on the gap, and the coefficient above all on the assumption that electrons and holes have the same relaxation time. At 300 and 600 K they hold only for a perfect crystal, since a real one's defects can outnumber so few carriers.", "A Seebeck coefficient is also null where the Fermi level would lie over 0.5 eV beyond the gap, which wasn't calculated.", "The highest power factor is sought among the dopings of 10¹⁷ to 10²¹ per cm³ that give the coefficient the carriers' own sign, and leave the Fermi level within 0.5 eV of the gap. At 600 and 900 K it is still rising at one of those limits. At 600 K its coefficient is under 100 μV/K in size, so the carriers' own conduction of heat would leave a poor thermoelectric."]}, "run_times": {"this_property": ["r²SCAN single point, 2 runs (6 atoms): 3 s (64 k-points) and 7 s (243 k-points) on 4 vCPUs (AMD EPYC 9R45).", "r²SCAN single point with band energies, 3 runs (6 atoms, 147 k-points): from 6 s (bands at 3 k-points) to 12 s (bands at 65 k-points) on 4 vCPUs, summing to 25 s.", "r²SCAN+SOC single point with band energies, 5 runs (6 atoms, 100 k-points): from 11 s (bands at 30 k-points) to 34 s (bands at 116 k-points) on 16 vCPUs, summing to 1.9 min.", "r²SCAN+SOC single point with band energies, 3 runs (6 atoms, 100 k-points): from 17 s (bands at 6 k-points) to 29 s (bands at 13 k-points) on 4 vCPUs (AMD EPYC), summing to 73 s.", "Gaussian-process model of a hybrid's correction to the bands, 3 runs: 1 to 2 s each on 4 vCPUs (AMD EPYC), summing to 5 s.", "HSE06+SOC single point with band energies, 2 runs (6 atoms, 25 k-points, light settings): 2.5 min (bands at 17 k-points) and 3.1 min (bands at 21 k-points) on 16 vCPUs (AMD EPYC).", "BoltzTraP2, band interpolation and Boltzmann transport, 3 runs (6 atoms, 8 bands): from 12 s to 19 s (both of those: 346 irreducible k-points) on 4 vCPUs (Intel Xeon), summing to 48 s.", "BoltzTraP2, band interpolation and search for valleys (6 atoms, 8 bands, 120 irreducible k-points): 8 s on 4 vCPUs (Intel Xeon).", "Together these used 2.2 vCPU-hours."]}}